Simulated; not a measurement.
{"formula": "MgRh4Ga3", "space_group": "Pmmm", "property": "optical response and colour of a metal", "method": {"name": "r²SCAN", "program": "dft", "known_error": "In our tests on 21 metals, its reflectance near 633 nm missed the measured one by 4 percentage points in the median, but by 19 to 28 in copper, TiN and AuAl₂, and in an earlier test by 38 in VN."}, "notes": ["The spectrum is that of independent particles, without local fields or spin–orbit coupling. The free electrons' damping isn't calculated, but taken as 0.1 eV. The transitions between bands are smeared by 0.1 eV, and their lifetimes, which would smooth peaks and dips, are left out.", "A reflectance is a flat surface's at normal incidence, and the colour is that of its mirror reflection in daylight. They and ε are means over polarisations. The film is free-standing and has that mean ε, and the sunlight is AM1.5G. The sphere is far smaller than the wavelength, and a value for a range is a mean over photon energy.", "The lowest plasmon is taken as the first energy at which ε₁ rises through zero with an ε₂ under 2, or under 5 if that zero is sharp. The strongest peak of energy loss can lie far higher. Over 8 eV ε₁ often grazes zero, so the plasmon can be many eV wide, and another zero could have counted. Its energy hasn't been tested against measurement."], "structure": {"cell": {"a": 3.016, "b": 4.262, "c": 8.523}, "sites": [["Mg", "1a", 0, 0, 0], ["Rh", "1f", 0.5, 0.5, 0], ["Rh", "1h", 0.5, 0.5, 0.5], ["Rh", "2s", 0.5, 0, 0.261], ["Ga", "1c", 0, 0, 0.5], ["Ga", "2r", 0, 0.5, 0.2444]], "relaxed_in": "r²SCAN", "starting_structure": "a calculated one from the Alexandria database"}, "values": {"unscreened_plasma_energy_of_free_electrons_eV": 4.56, "least_unscreened_plasma_energy_over_polarisations_eV": 4.39, "polarisation_of_plasmon_and_onset": "none, as they are those of the mean ε", "lowest_plasmon_eV": 19.28, "interband_onset_eV": null, "reflectance_percent": {"450 nm": 50, "550 nm": 49, "633 nm": 50, "650 nm": 50}, "permittivity_at_633_nm": {"ε1": 2.9, "ε2": 18}, "interband_ε2": {"0.5 eV": 22, "0.75 eV": 21, "1 eV": 22, "1.25 eV": 22, "1.5 eV": 20, "2 eV": 18, "3 eV": 13, "5 eV": 4.8}, "colour_CIELAB": {"L*": 76, "a*": 0, "b*": 0, "C*": 0}, "sunlight_absorbed_by_an_opaque_piece_percent": 46, "daylight_through_a_10_nm_film_percent": 25, "width_of_hyperbolic_range_eV": 0.0, "absorption_of_a_small_sphere_in_water_um2_per_um3": {"400 to 700 nm": 16, "700 to 1350 nm": 6.2}, "mean_interband_ε2_from_800_to_2500_nm": 22}, "ground_state": {"method": "r²SCAN", "program": "dft", "energy_above_hull_meV_per_atom": 14, "magnetic_order": "none"}, "notes_on_the_results": {"notes": ["The free electrons' plasma energy is 4.56 eV (4.7 along a, 4.6 along b and 4.4 along c). The mean ε₁ first rises through zero at 0.97 eV, but with an ε₂ of 24 that is too damped to count as a plasmon. The lowest zero that is sharp, or has little loss, is the plasmon at 19.28 eV.", "Up to 8 eV, the mean ε₂ of the transitions between bands has a local peak of 8.7 at 6.0 eV. It is already over 1 at 0.3 eV, the lowest energy that is looked at, so no onset is given. A clear window, in which it stays under 1 just above the plasmon, is looked for only where the plasmon lies under 5 eV.", "Between 0.5 and 5 eV, a small sphere of it in water absorbs with its most prominent peak at 4.32 eV, where its cross-section for each volume is 59 μm² per μm³ and ε is −0.28 + 5.7i for the polarisation that absorbs most. The sphere's plasmon needs ε₁ near −3.5 and a small ε₂.", "From 7.72 eV to 8 eV, the highest that is looked at, ε₁ is negative for one polarisation and positive for another, and that is the widest of several such stretches. But to count as hyperbolic it has to be larger in size than ε₂ in both, and no such range is 0.05 eV wide. Within that stretch it comes nearest at 7.99 eV, where ε is −0.23 + 7.6i along a, 0.11 + 6.7i along b and 0.60 + 7.1i along c.", "The remaining notes are on the crystal's structure and ground state.", "The crystal lies 14 meV per atom above another structure of this formula, one built by analogy with a form of HoRh₄Ga₃, in space group R-3m."]}, "run_times": {"this_property": ["r²SCAN single point with independent-particle optics (8 atoms, 560 k-points, 280-point k-mesh for the optics, 115 bands, k·p interpolation between the k-points): 91 s on 4 vCPUs (AMD EPYC)."]}}